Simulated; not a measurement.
{"fragment": "CCHCHC(O)CCHCHC", "formula": "C8H4O", "face": "Pt(111)", "about": "Part of a network of reactions for the thermal atomic layer deposition of Pt on itself. The slab was cut from the crystal at rev-vdW-DF2's lattice (a = 3.954 Å), and is 6.8 Å thick, with its lowest 50% of atoms held. In rev-vdW-DF2's tests of this slab with Cl, CO and an adatom, a finer k-mesh than the energies' moved an energy of adsorption by up to 0.02 eV (1.5%), a wider cell (where the site was the same) by 0.03 eV (1.7%), and more held layers by 0.04 eV (2.7%), where the percentages are of those energies' mean size.", "method": "Plane-wave PAW DFT. rev-vdW-DF2 made the structures and vibrations, from starts that learned potentials proposed, and r²SCAN+rVV10, optB88-vdW and RPBE are single points on those structures. optB88-vdW is close kin to rev-vdW-DF2, so their agreement shows little, and RPBE has no dispersion, so it binds large fragments too weakly. A star marks what is adsorbed. Each fragment is alone in its cell on a clean face, where a film that grows is crowded and rough. Energies are electronic, with no zero-point energy unless they say so. The slab is Pt76, with its lowest 38 atoms held, in a cell of 1.29 nm² by 25 Å, with a dipole correction. Its k-mesh is 2×2 shifted for structures and 3×3 shifted for energies, which are extrapolated from a Gaussian smearing of 0.2 eV. Each energy had a search for lower electronic states. rev-vdW-DF2's also tested for a magnet, and the other methods have spin only where it found one. Free molecules and solids were relaxed in rev-vdW-DF2 too, in cells and meshes of their own, and each method has one cutoff for them and the slab. Atoms count as bonded within 1.22 times the sum of their covalent radii plus 0.1 Å, and hollows of different stacking aren't told apart. Wavenumbers are with the slab held still, so by the reduced mass the stretch of a bond to one of its atoms is too low, by up to about half where that atom is much the lighter.", "search": "The learned potential PET-MAD relaxed 112 starts, which were made by docking it at random sites. It then tried 96 changes to the lowest. Another learned potential relaxed 144 more starts. DFT relaxed 5 of the proposed structures.", "known_errors": ["Against 9 binding energies of H, O and small molecules on Ru, Rh and Ir, derived from measurements, the mean absolute error was 0.33 eV (29% of the mean size) in rev-vdW-DF2, 0.49 (43%) in r²SCAN+rVV10, 0.33 (29%) in optB88-vdW and 0.29 (25%) in RPBE. In rev-vdW-DF2, all of them were too strong. RPBE's error is mostly that of NH₃ and two alkanes, which it binds too weakly or not at all. In rev-vdW-DF2, 7 differences between them of over 0.2 eV (0.61 on average) were 25% off, and 100% had the right sign. So rev-vdW-DF2 missed our pass mark (0.2 eV and 25%, with differences under 50% off and 85% right in sign). Trends between faces are barely tested. No measured case had a halogen, a precursor or a large ligand, or was on Mo or a compound.", "A random 75 early fragments were searched again, about three times as hard and from another seed. In rev-vdW-DF2 that found a state over 0.1 eV lower (3% of a mean formation energy) in 6 of them, by at most 0.8 eV. The larger ones among them had had about 50 to 65 starts on PET-MAD, where later ones have 112."], "first_starts_that_became_something_else_on_PET-MAD": {"cyclo[C(O)CCHCHCCH(CHC)]*": 4, "cyclo[C(CHCHC)C(O)CHCHC]*": 4, "CHCCHCC(O)CHCHC*": 3, "cyclo[CCH(C(CCHCHC)(O))CH]*": 3, "others": 8}, "formation_energy_eV": {"reaction": "8 CH4(g) + H2O(g) → CCHCHC(O)CCHCHC* + 15 H2(g)", "rev-vdW-DF2": 9.59, "r²SCAN+rVV10": 10.28, "optB88-vdW": 9.84, "RPBE": 12.71, "range": "3.12 eV, 29% of their mean size (0.69 eV without RPBE)", "signs": "agree"}, "in_rev-vdW-DF2": {"bonded": "C to 3 Pt (×2); C to 1 Pt (×4); C to 2 Pt", "bonds_to_the_slab_Å": {"C1–Pt(s)": [1.98, 2.02, 2.08], "C2–Pt(s)": [2.27], "C4–Pt(s)": [2.17], "C6–Pt(s)": [2.07, 2.08], "C9–Pt(s)": [2.09], "C11–Pt(s)": [2.15], "C13–Pt(s)": [1.98, 2.02, 2.11]}, "own_bonds_Å": {"C1–C2": 1.43, "C2–C4": 1.49, "C4–C6": 1.5, "C6–C7": 1.51, "C7–O8": 1.22, "C7–C9": 1.55, "C9–C11": 1.52, "C11–C13": 1.44}, "bader_charge_e": -0.52, "bader_charges_e": {"C1": -0.25, "C2": -0.02, "C4": -0.03, "C6": -0.16, "C7": 0.98, "O8": -1.06, "C9": -0.05, "C11": -0.03, "C13": -0.24}, "work_function_eV": {"clean": 5.95, "with_it": 5.53}, "d_band_centre_of_the_bonded_atoms_when_clean_eV": -2.18, "largest_move_of_a_slab_atom_Å": 0.29, "wavenumbers_cm-1": "57 185 272 293 312 325 360 383 396 455 462 493 498 510 561 587 656 703 736 784 815 823 908 934 950 964 1000 1085 1122 1131 1173 1227 1253 1305 1632 2939 3020 3026 3060", "poses_and_their_eV_above_it_on_the_structures_mesh": [["C to 3 Pt (×2); C to 1 Pt (×4); C to 2 Pt", 0.0], ["C to 3 Pt (×2); C to 1 Pt (×4); C to 2 Pt", 0.04], ["C to 3 Pt (×2); C to 2 Pt; C to 1 Pt (×2)", 0.12], ["C to 3 Pt (×2); C to 1 Pt (×3); C to 2 Pt", 0.16]], "structure_Å": "C1 0.00 0.00 1.13; C2 0.80 0.78 2.03; H3 1.39 0.35 2.84; C4 0.50 2.24 2.02; H5 0.90 2.83 2.85; C6 -0.90 2.57 1.56; C7 -2.00 2.98 2.51; O8 -1.75 3.28 3.67; C9 -3.47 3.05 2.01; H10 -4.08 2.36 2.62; C11 -4.04 4.46 1.99; H12 -3.69 5.17 2.75; C13 -5.22 4.72 1.21; Pt(s) -0.55 -1.67 0.23; Pt(s) -1.18 1.21 0.02; Pt(s) 1.79 0.15 0.09; Pt(s) 1.45 2.88 0.17; Pt(s) -1.05 3.99 0.06; Pt(s) -3.60 2.34 0.05; Pt(s) -3.55 5.10 -0.01; Pt(s) -6.10 3.38 0.06; Pt(s) -6.28 6.17 0.28"}, "run_times": ["a search for a fragment's poses with the learned potential PET-MAD (89 atoms): 891 s on 16 vCPUs (AMD EPYC).", "relaxations with a learned potential, and not DFT (89 atoms): 18 s on one shared H100.", "rev-vdW-DF2 relaxation of a slab, 6 runs (76 to 89 atoms): 85 to 216 s each on 16 vCPUs (AMD EPYC, Intel Xeon).", "rev-vdW-DF2 single point on a slab, with a search for lower electronic states, 3 runs (76 to 89 atoms): 26 to 935 s each on 16 vCPUs (AMD EPYC, Intel Xeon).", "r²SCAN+rVV10 single point on a slab, with a search for lower electronic states, 2 runs (76 to 89 atoms): 201 to 268 s each on 16 vCPUs (AMD EPYC).", "optB88-vdW single point on a slab, with a search for lower electronic states, 2 runs (76 to 89 atoms): 82 to 106 s each on 16 vCPUs (AMD EPYC).", "RPBE single point on a slab, with a search for lower electronic states, 2 runs (76 to 89 atoms): 85 to 88 s each on 16 vCPUs (Intel Xeon).", "rev-vdW-DF2 force constants of an adsorbate by finite differences in the DFT code, 3 runs (89 atoms): 562 to 1,230 s each on 16 vCPUs (AMD EPYC)."]}